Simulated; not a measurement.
{"formula": "TaNi3", "space_group": "Pmmn", "property": "electric field gradients and quadrupole couplings", "method": {"name": "r²SCAN", "program": "our DFT code", "known_error": "In our tests on 74 crystals, 83 quadrupole couplings of various elements lay typically 10% from the measured ones, and within 25% four times in five, though small ones can be far off."}, "notes": ["The gradients are for atoms at rest. Vzz is the tensor's principal value of largest size. A coupling is the size of eQVzz/h, for the isotope's tabulated quadrupole moment Q (Stone, IAEA, INDC(NDS)-0833, 2021). A site's number counts its element's sites in the structure's order.", "Spin–orbit coupling is left out, which can move the gradients at and beside Ta. In our tests it moved some heavy elements' by next to nothing, and Bi's in Bi₂Se₃ by over half."], "caution": "Some of these results are doubtful; see the notes after them.", "structure": {"origin_choice": 2, "cell": {"a": 4.206, "b": 5.06, "c": 4.506}, "sites": [["Ta", "2a", 0.25, 0.25, 0.1506], ["Ni", "2b", 0.25, 0.75, 0.1817], ["Ni", "4e", 0.25, 0.0007, 0.6582]], "relaxed_in": "r²SCAN", "starting_structure": "a measured one from the Crystallography Open Database"}, "values": {"sites": {"Ta": {"Vzz_1e21_V_per_m2": 8.78, "asymmetry": 0.12, "isotope": "181Ta", "quadrupole_coupling_size_MHz": 673, "highest_NQR_line_MHz": 144}, "Ni1": {"Vzz_1e21_V_per_m2": 5.73, "asymmetry": 0.25, "Vzz_axis": "along b (towards a neighbouring Ta)", "isotope": "61Ni", "quadrupole_coupling_size_MHz": 22.4, "highest_NQR_line_MHz": 11.3}, "Ni2": {"Vzz_1e21_V_per_m2": -0.44, "asymmetry": 0.51, "Vzz_axis": "along a", "isotope": "61Ni", "quadrupole_coupling_size_MHz": 1.73, "highest_NQR_line_MHz": 0.904}}}, "ground_state": {"method": "r²SCAN", "program": "our DFT code", "energy_above_hull_meV_per_atom": 0, "magnetic_order": "none"}, "notes_on_the_results": {"notes": ["By Löwdin's projections, Ni1's d orbitals hold 8.83 electrons, and dxy + dx²−y² − (dxz + dyz)/2 − dz² is +0.07, with z along the axis of Vzz; Ni2's d orbitals hold 8.82 electrons, and dxy + dx²−y² − (dxz + dyz)/2 − dz² is 0.00, with z along the axis of Vzz. These counts move charge from anions to cations, so they compare only between sites with like neighbours, and to about 0.03 electron. A positive imbalance makes Vzz more positive, but uneven p orbitals, which aren't counted, often outweigh it.", "The gradient at Ni1 and Ni2 is less sure than the known error says. In our repeats of gradients over 0.3 × 10²¹ V/m² that passed our other checks, our DFT code's and VASP's sizes differed by over a quarter at 17 of 48 sites of Ni and 12 of 44 of Ir, against 4% of all others.", "At Ta, a coarser mesh of k-points may change the gradient by up to a quarter, or by 0.04 × 10²¹ V/m² where it is small."]}, "run_times": {"this_property": ["Our DFT code, r²SCAN single point with electric field gradients, 2 runs (8 atoms): 21 s (1,920 k-points) and 27 s (4,004 k-points) on 16 vCPUs (AMD EPYC).", "Our DFT code, r²SCAN single point (8 atoms, 896 k-points): 32 s on 4 vCPUs (AMD EPYC).", "Together these used 15 vCPU-minutes."]}}